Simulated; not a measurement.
{"material": "amorphous SiO₂/largely crystalline HfO₂ with an oxide layer of 50% Dy and 50% Ga", "family": "dipole layers between amorphous silica and largely crystalline hafnia", "design": {"dopant": "Ga", "codopant": "Dy", "share": 50}, "added_cations_1e14_per_cm2": {"Dy": 3.63, "Ga": 3.63}, "method": "Learned potentials made this structure. NEP89 quenched the two films, and PET-MAD relaxed them, and then, with every mass set to 25 u, melted the middle of the stack at 5000 K, held it at 3200 K for 4.5 ps, cooled it to 1400 K in 9 ps and then to 100 K, and relaxed it. r²SCAN in our DFT code at 500 eV (PAW, Γ point, dipole correction) then relaxed it for up to 12 steps, towards 0.12 eV/Å. Atoms tagged 0 stayed where the potentials put them, and those tagged 2 moved as one body. The undoped stacks' and crystalline oxides' values were calculated beforehand in our DFT code, with the same PAW files. A threshold shift is the vacuum step of a blank, which is the same stack with a layer of HfO₂, less this stack's. The learned potential is poor for open 4f shells, so it melted Y in place of Dy, and only the DFT relaxation tells the two apart. There Dy is trivalent, with its 4f electrons held in the core, so their levels are left out of the gap.", "check_against_measurements": "This method missed its check: for six elements, differences between mean shifts were 0.32 V off, where 0.25 was allowed and predicting no change gives 0.44. That supports a large change's direction, and not its size. The other quantities are unchecked. Measured with Dy alone, in other stacks: about −0.25 V from a 1 nm cap, of which an unknown share reached the interface (Van Elshocht et al., Journal of Vacuum Science and Technology B 27, 209, 2009). No measured shift was compared for Ga.", "limits": "There is no silicon channel, gate metal or fixed charge, and the layer was put at the interface by hand. The potentials have no explicit long-range electrostatics. PET-MAD's energies favour large dipoles more than r²SCAN's do, so it probably exaggerates differences between layers. The slab's free faces can set its gap. The melt's height is fixed by an assumed volume for each oxide, which the added thickness mostly repeats.", "note": "This is one small glass. Its step scatters from glass to glass by 0.6 to 1.2 V, depending on the layer, so only the mean of many is a prediction. A state's shares are as our DFT code divides it among the atoms, and another division would give other shares.", "caution": "Some of these results are doubtful; see the notes after them.", "zero_of_the_shifts": "The blank only adds HfO₂ to HfO₂, which should shift nothing, yet its vacuum step lies 0.26 ± 0.05 V from that of the stack with no layer, for an unknown cause. So the zero of these shifts is unsure by about that much, and those from the blank were mostly more negative than the measured ones. This layer's mean shift is negative from the blank and positive from the stack with no layer, so the calculation doesn't show which way it moves a threshold.", "threshold_shift_of_all_cells_V": {"mean": -0.204, "standard_error": 0.069, "cells": 127, "mean_from_the_stack_with_no_layer": 0.061}, "r2SCAN": {"vacuum_step_hafnia_less_silica_eV": -1.538, "slab_gap_eV": 4.292, "highest_filled_state_shares": {"Si": 0.01, "O": 0.94, "Hf": 0.03, "Dy": 0.01, "Ga": 0.01}, "lowest_empty_state_shares": {"Si": 0.0, "O": 0.4, "Hf": 0.59, "Dy": 0.0, "Ga": 0.0}, "threshold_shift_V": -0.554, "largest_force_left_eV_per_angstrom": 0.1, "dopants": {"Dy": {"effective_coordination_number": 5.09, "oxygen_bond_angstrom": 2.251, "share_of_its_oxygens_on_Si": 0.67, "share_of_its_oxygens_on_Hf": 0.38}, "Ga": {"effective_coordination_number": 4.07, "oxygen_bond_angstrom": 1.858, "share_of_its_oxygens_on_Si": 0.71, "share_of_its_oxygens_on_Hf": 0.41}}, "Si_O_Si_bridges": 38, "oxygens_on_one_Si": 20, "O_O_bonds": 0}, "structure_from_the_learned_potentials": {"cell_angstrom": [10.5, 10.5, 29.0], "elements": "Si O Si Si Si O O O O Si O O Si O O O O O Si O O Si O O Si Si O Si O Si O O O O Si O O Si O Si O O O Si Si O Si Si Si O Si O O O Si O O O O O O O O Si O O O O O Si O O O Hf Hf Hf Hf Hf Hf O Hf O Hf O O O O O Hf Hf O O O O Hf O O O Hf O O O O O Hf O O O O Hf Hf Hf Hf O O O O O O O O Hf O Hf O O O Hf O O O O Hf O O O O Hf O Hf O O Hf O O Dy O Ga Ga O O Ga O Dy O O Dy O Dy Ga O O O O", "tags": "11110110001110111110001100100110001001000111100100111100011001000011011112122121111121212221122221111212121121221211221111211221112211222222122211111111111111111111", "positions_angstrom": [[5.44, 7.599, 14.105], [6.766, 2.169, 11.416], [5.902, 0.872, 12.024], [2.617, 7.847, 9.54], [8.864, 7.868, 6.52], [9.277, 1.786, 12.382], [1.868, 7.603, 10.953], [5.533, 2.681, 6.858], [7.373, 4.471, 6.218], [2.384, 2.802, 9.073], [9.968, 7.214, 10.179], [4.93, 6.6, 12.883], [1.833, 4.642, 12.4], [10.433, 10.126, 8.749], [5.18, 0.182, 10.751], [8.936, 1.174, 10.026], [7.091, 7.671, 13.705], [3.088, 1.493, 9.873], [8.435, 7.414, 9.647], [9.747, 3.645, 5.569], [7.304, 3.575, 8.662], [9.928, 2.061, 5.949], [1.994, 3.0, 12.367], [9.292, 9.762, 13.522], [4.35, 5.27, 8.978], [6.373, 3.944, 7.368], [3.281, 9.344, 9.557], [0.784, 9.171, 7.736], [3.167, 4.187, 8.858], [1.546, 0.702, 14.286], [1.091, 3.768, 16.754], [6.188, 0.344, 5.839], [8.029, 0.079, 7.684], [1.421, 7.861, 8.422], [8.324, 2.269, 11.108], [2.064, 2.247, 7.61], [4.922, 0.519, 8.192], [4.577, 5.276, 11.976], [10.311, 8.581, 6.6], [8.949, 4.845, 6.35], [3.718, 6.763, 9.057], [0.065, 1.162, 18.134], [8.892, 3.687, 10.576], [8.48, 4.531, 9.236], [4.125, 0.223, 9.57], [1.906, 10.106, 7.053], [2.13, 1.106, 6.477], [10.014, 4.246, 16.628], [5.07, 1.144, 6.692], [5.334, 5.141, 7.709], [0.441, 6.956, 11.466], [9.021, 7.672, 16.109], [4.778, 3.972, 12.9], [7.833, 5.911, 9.732], [7.746, 10.481, 6.079], [3.649, 1.097, 5.893], [9.071, 6.394, 5.845], [5.176, 5.134, 10.427], [3.012, 5.324, 11.561], [9.815, 1.931, 7.578], [0.899, 1.515, 5.478], [10.496, 7.558, 12.883], [9.45, 4.824, 7.908], [9.256, 0.728, 8.517], [8.181, 7.773, 8.005], [7.981, 8.925, 5.639], [1.79, 9.932, 15.287], [1.539, 6.956, 16.167], [8.751, 1.072, 5.362], [9.149, 0.869, 13.806], [7.789, 8.43, 10.711], [1.022, 2.979, 9.848], [1.958, 9.002, 19.653], [7.07, 9.126, 23.209], [5.393, 7.484, 18.082], [8.82, 6.542, 22.11], [5.317, 1.29, 22.108], [3.566, 4.862, 19.482], [5.318, 6.539, 22.112], [5.557, 6.967, 15.643], [7.012, 4.848, 19.402], [5.298, 3.748, 19.844], [7.121, 2.643, 15.903], [5.309, 8.94, 19.619], [1.816, 10.421, 23.579], [7.13, 6.225, 17.828], [0.073, 5.133, 21.631], [1.687, 6.278, 19.76], [0.069, 9.128, 23.21], [1.818, 6.54, 22.115], [0.065, 10.382, 21.626], [1.89, 1.039, 19.962], [8.829, 3.664, 19.542], [3.566, 10.377, 21.624], [0.069, 3.876, 23.212], [7.07, 2.403, 21.82], [1.816, 2.726, 23.636], [5.408, 6.279, 19.85], [8.78, 7.596, 18.115], [9.014, 3.017, 16.864], [8.826, 6.29, 19.943], [8.82, 7.977, 23.637], [9.971, 5.02, 15.217], [5.318, 10.418, 23.581], [7.098, 10.119, 19.471], [0.07, 7.659, 21.82], [3.652, 6.232, 18.025], [6.625, 3.658, 17.742], [8.816, 10.419, 23.585], [3.627, 10.1, 19.483], [8.82, 1.291, 22.11], [3.569, 9.126, 23.208], [0.123, 10.079, 19.503], [1.818, 7.98, 23.638], [1.59, 3.712, 19.574], [5.35, 1.74, 16.265], [7.07, 10.376, 21.624], [3.568, 7.652, 21.823], [3.701, 8.784, 17.625], [8.839, 9.019, 19.639], [3.559, 3.428, 18.034], [5.237, 2.276, 18.29], [0.068, 2.41, 21.817], [1.871, 2.231, 18.24], [2.757, 1.733, 14.756], [7.069, 7.653, 21.821], [8.815, 5.168, 23.582], [2.055, 7.588, 18.078], [8.876, 0.93, 20.062], [7.06, 8.756, 17.88], [5.318, 2.726, 23.634], [3.565, 5.125, 21.628], [10.453, 4.935, 19.631], [7.961, 1.296, 14.748], [7.066, 5.127, 21.626], [3.568, 2.403, 21.821], [5.316, 5.168, 23.584], [3.567, 3.875, 23.212], [8.82, 2.727, 23.638], [1.816, 1.292, 22.106], [1.693, 0.262, 12.754], [5.319, 7.978, 23.635], [7.069, 3.874, 23.21], [1.818, 5.169, 23.591], [3.44, 0.895, 17.891], [7.595, 6.16, 15.37], [0.051, 1.299, 14.548], [7.889, 8.851, 12.506], [8.866, 2.047, 18.555], [7.012, 10.412, 12.599], [4.816, 1.246, 13.148], [3.642, 2.628, 13.325], [7.105, 4.188, 14.847], [4.059, 10.49, 15.626], [5.281, 0.982, 19.915], [7.246, 1.157, 18.112], [0.849, 1.404, 11.218], [9.897, 5.471, 17.74], [0.169, 8.371, 14.865], [1.382, 5.303, 15.454], [0.181, 8.513, 18.029], [4.71, 9.0, 14.261], [0.521, 5.328, 11.765], [2.195, 4.947, 13.956]]}, "structure_after_r2SCAN": {"cell_angstrom": [10.5, 10.5, 29.0], "elements": "Si O Si Si Si O O O O Si O O Si O O O O O Si O O Si O O Si Si O Si O Si O O O O Si O O Si O Si O O O Si Si O Si Si Si O Si O O O Si O O O O O O O O Si O O O O O Si O O O Hf Hf Hf Hf Hf Hf O Hf O Hf O O O O O Hf Hf O O O O Hf O O O Hf O O O O O Hf O O O O Hf Hf Hf Hf O O O O O O O O Hf O Hf O O O Hf O O O O Hf O O O O Hf O Hf O O Hf O O Dy O Ga Ga O O Ga O Dy O O Dy O Dy Ga O O O O", "tags": "11110110001110111110001100100110001001000111100100111100011001000011011112122121111121212221122221111212121121221211221111211221112211222222122211111111111111111111", "positions_angstrom": [[5.509, 7.598, 13.88], [6.799, 2.16, 11.423], [5.927, 0.853, 11.993], [2.622, 7.842, 9.528], [8.864, 7.868, 6.52], [9.361, 1.836, 12.333], [1.883, 7.566, 10.94], [5.533, 2.681, 6.858], [7.373, 4.471, 6.218], [2.384, 2.802, 9.073], [9.998, 7.135, 10.088], [4.96, 6.537, 12.752], [1.902, 4.556, 12.226], [10.433, 10.126, 8.749], [5.188, 0.183, 10.727], [8.934, 1.178, 10.02], [7.14, 7.66, 13.444], [3.074, 1.474, 9.857], [8.461, 7.398, 9.602], [9.747, 3.645, 5.569], [7.304, 3.575, 8.662], [9.928, 2.061, 5.949], [2.038, 2.916, 12.226], [9.42, 9.805, 13.293], [4.35, 5.27, 8.978], [6.373, 3.944, 7.368], [3.267, 9.346, 9.564], [0.784, 9.171, 7.736], [3.167, 4.187, 8.858], [1.616, 0.751, 14.244], [1.209, 3.819, 16.403], [6.188, 0.344, 5.839], [8.029, 0.079, 7.684], [1.421, 7.861, 8.422], [8.352, 2.296, 11.096], [2.064, 2.247, 7.61], [4.922, 0.519, 8.192], [4.634, 5.212, 11.866], [10.311, 8.581, 6.6], [8.949, 4.845, 6.35], [3.718, 6.763, 9.057], [0.246, 1.233, 17.672], [8.901, 3.711, 10.561], [8.474, 4.542, 9.226], [4.122, 0.218, 9.56], [1.906, 10.106, 7.053], [2.13, 1.106, 6.477], [10.142, 4.3, 16.221], [5.07, 1.144, 6.692], [5.334, 5.141, 7.709], [0.45, 6.89, 11.382], [9.173, 7.727, 15.731], [4.853, 3.9, 12.762], [7.818, 5.917, 9.727], [7.746, 10.481, 6.079], [3.649, 1.097, 5.893], [9.071, 6.394, 5.845], [5.26, 5.107, 10.348], [3.078, 5.24, 11.386], [9.815, 1.931, 7.578], [0.899, 1.515, 5.478], [10.433, 7.504, 12.762], [9.45, 4.824, 7.908], [9.256, 0.728, 8.517], [8.181, 7.773, 8.005], [7.981, 8.925, 5.639], [1.946, 10.0, 15.226], [1.72, 7.025, 15.781], [8.751, 1.072, 5.362], [9.239, 0.871, 13.704], [7.879, 8.499, 10.6], [1.014, 2.962, 9.839], [2.144, 9.055, 19.223], [7.258, 9.167, 22.752], [5.587, 7.529, 17.616], [9.008, 6.583, 21.653], [5.506, 1.331, 21.65], [3.745, 4.918, 19.034], [5.506, 6.58, 21.654], [5.712, 7.011, 15.423], [7.198, 4.908, 18.971], [5.476, 3.796, 19.422], [7.214, 2.764, 15.501], [5.508, 8.988, 19.19], [2.005, 10.462, 23.121], [7.351, 6.278, 17.406], [0.261, 5.174, 21.174], [1.863, 6.328, 19.313], [0.257, 9.17, 22.753], [2.006, 6.581, 21.657], [0.254, 10.424, 21.168], [2.064, 1.085, 19.503], [9.02, 3.706, 19.084], [3.755, 10.419, 21.166], [0.257, 3.917, 22.754], [7.258, 2.444, 21.362], [2.005, 2.768, 23.178], [5.598, 6.316, 19.394], [8.968, 7.656, 17.728], [9.132, 3.084, 16.425], [9.022, 6.332, 19.513], [9.008, 8.018, 23.18], [10.131, 5.078, 14.818], [5.506, 10.46, 23.123], [7.275, 10.172, 19.026], [0.258, 7.7, 21.362], [3.824, 6.299, 17.598], [6.771, 3.758, 17.305], [9.005, 10.46, 23.127], [3.833, 10.138, 19.053], [9.008, 1.332, 21.652], [3.757, 9.167, 22.751], [0.314, 10.148, 19.046], [2.007, 8.021, 23.181], [1.78, 3.747, 19.144], [5.454, 1.885, 15.859], [7.259, 10.417, 21.167], [3.756, 7.693, 21.365], [3.908, 8.851, 17.208], [9.033, 9.082, 19.221], [3.728, 3.504, 17.591], [5.399, 2.347, 17.89], [0.256, 2.452, 21.36], [2.068, 2.277, 17.783], [2.773, 1.831, 14.701], [7.258, 7.694, 21.363], [9.004, 5.21, 23.124], [2.254, 7.669, 17.67], [9.066, 0.987, 19.598], [7.255, 8.819, 17.452], [5.507, 2.768, 23.177], [3.753, 5.167, 21.171], [10.652, 4.955, 19.187], [8.015, 1.205, 14.623], [7.254, 5.168, 21.169], [3.756, 2.444, 21.363], [5.505, 5.209, 23.127], [3.756, 3.916, 22.754], [9.008, 2.768, 23.18], [2.004, 1.333, 21.649], [1.755, 0.261, 12.728], [5.507, 8.019, 23.177], [7.257, 3.916, 22.752], [2.007, 5.211, 23.133], [3.661, 0.956, 17.492], [7.798, 6.199, 14.994], [0.104, 1.28, 14.511], [8.0, 8.894, 12.37], [9.039, 2.091, 18.088], [7.028, 10.385, 12.55], [4.817, 1.213, 13.117], [3.662, 2.651, 13.255], [7.324, 4.24, 14.353], [4.233, 10.566, 15.296], [5.467, 1.026, 19.492], [7.384, 1.242, 17.695], [0.874, 1.301, 11.118], [10.054, 5.539, 17.318], [0.339, 8.462, 14.642], [1.527, 5.365, 15.154], [0.365, 8.599, 17.573], [4.731, 8.964, 13.973], [0.576, 5.274, 11.681], [2.406, 4.829, 13.756]]}, "notes_on_the_results": {"known_limit": "Where our DFT code holds a lanthanide's 4f shell in the core, it uses pslibrary's PAW files with an added f projector. That projector was set by agreement with VASP, so a repeat in VASP isn't wholly independent. "}, "run_times": ["melt and quench of 2 cells with the learned potential PET-MAD, 64 runs (164 atoms): 2,379 to 7,115 s each on 4 vCPUs (AMD EPYC, Intel Xeon).", "r²SCAN relaxation in our DFT code, 128 runs (164 atoms): 133 to 1,207 s each on 16 vCPUs (AMD EPYC, Intel Xeon).", "HSE06 single point in our DFT code, 4 runs (164 atoms): 446 to 975 s each on 16 vCPUs (AMD EPYC, Intel Xeon)."]}